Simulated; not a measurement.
{"formula": "LiNiCl4", "space_group": "P-1", "property": "one free layer's structure and bands, and the energy to peel it off the crystal", "method": {"name": "r²SCAN+U+rVV10 (U = 2.4 eV on Ni), with HSE06 for the gap that is marked so", "program": "dft", "known_error": "Layers with moments or a Hubbard U are all but untested against measurement, and in our tests of r²SCAN+rVV10 on others its exfoliation energies lay within the wide scatter of measurements for three crystals and 35% under the one measurement for a fourth, the gaps of 11 monolayers were on average a fifth narrower than tunnelling spectra give on a substrate (which itself narrows them), and the ionisation energies of three dichalcogenides were within 0.15 eV of the usual values on a substrate, so that with the narrow gaps their affinities came out 0.4 to 0.6 eV too large, while wide-gap BN's ionisation energy was 1.5 eV too small. Those tests were all without HSE06."}, "notes": ["The gap is called direct or indirect in the zone of the layer's magnetic cell.", "Here k is in the reciprocal vectors of the layer's cell.", "The layer's gap and levels depend on the Hubbard U, and on the program: in our tests on three such layers, two programs' gaps differed by 0.03 to 0.5 eV.", "The layer's values leave out spin–orbit coupling.", "The free layer keeps the order of spins that it has within the crystal, and no other was tried.", "The shortest contact between the crystal's layers is Cl–Cl.", "The layer was relaxed with about 14 Å of vacuum between its images, keeping its symmetry, and wasn't tested for distortions or unstable vibrations. Its cell is converged to about 0.3% by its stress, with any steps made between relaxations in fixed cells.", "The space group and the ground state are the bulk crystal's, as are the sizes of the errors in the later notes, though their warnings about the method hold for the layer too.", "The remaining notes are on the crystal's structure and ground state.", "In our tests on five chlorides and bromides, the gap in r²SCAN with a U was up to 1.5 eV too narrow.", "r²SCAN+U+rVV10 can choose the wrong magnetic order, or give one to a crystal that really has none."], "caution": "Some of these results are doubtful; see the notes after them.", "values": {"exfoliation_energy_meV_per_Å2": 14.4, "exfoliation_energy_meV_per_atom": 51, "layer_band_gap_eV": 0.53, "layer_gap_is_direct": false, "layer_least_direct_gap_eV": 0.65, "layer_valence_top_at": "Γ", "layer_conduction_bottom_at": "k = (0.5, 0)", "layer_band_gap_hse06_eV": 1.58, "layer_ionisation_energy_eV": 7.92, "layer_electron_affinity_eV": 7.39, "layer_magnetic_order": "antiferromagnetic", "layer_thickness_between_outermost_nuclei_Å": 2.67, "layer_strain_when_freed_percent": {"least": -0.2, "greatest": -0.1}, "layer_spacing_in_the_crystal_Å": 5.59, "shortest_contact_between_layers_Å": 3.4}, "structure": {"free_layer": {"layer_group_in_its_standard_setting": "p-1", "cell": {"a": 6.917, "b": 6.985, "gamma": 119.37}, "columns": ["element", "x", "y", "height_Å", "moment_within_its_sphere_μB"], "atoms": [["Li", 0.0, 0.0, 0.0, 0.0], ["Li", 0.0, 0.5, 0.0, 0.0], ["Ni", 0.5, 0.0, 0.0, 1.16], ["Ni", 0.5, 0.5, 0.0, -1.16], ["Cl", 0.6561, 0.3513, -1.336, 0.1], ["Cl", 0.6561, 0.8513, -1.336, -0.1], ["Cl", 0.1996, 0.352, -1.293, 0.07], ["Cl", 0.1996, 0.852, -1.293, -0.07], ["Cl", 0.8004, 0.148, 1.293, -0.07], ["Cl", 0.8004, 0.648, 1.293, 0.07], ["Cl", 0.3439, 0.1487, 1.336, -0.1], ["Cl", 0.3439, 0.6487, 1.336, 0.1]], "relaxed_in": "r²SCAN+U+rVV10 (U = 2.4 eV on Ni)"}, "bulk_crystal": {"cell": {"a": 3.497, "b": 6.041, "c": 5.877, "alpha": 102.83, "beta": 102.25, "gamma": 90.99}, "sites": [["Li", "1a", 0, 0, 0], ["Ni", "1e", 0.5, 0.5, 0], ["Cl", "2i", 0.1288, 0.3939, 0.2358], ["Cl", "2i", 0.4086, 0.1488, 0.766]], "relaxed_in": "r²SCAN+U+rVV10 (U = 2.4 eV on Ni)", "starting_structure": "a calculated one from the Alexandria database"}}, "ground_state": {"method": "r²SCAN+U+rVV10", "program": "dft", "energy_above_hull_meV_per_atom": 102, "magnetic_order": "antiferromagnetic"}, "notes_on_the_results": {"notes": ["Where the edges lie is less sure than the gap, since other valleys may come close.", "In HSE06, by the DFT code, at the same positions and without spin–orbit coupling, the layer's gap is 1.58 eV. The crystal's gap in HSE06 is 1.47 eV.", "The cell given is the layer's magnetic one, with 2 times the area of its chemical cell.", "Its electrons with a Hubbard U keep the orbitals that they fill in the crystal."]}, "run_times": {"this_property": ["r²SCAN+U+rVV10 single point, 12 runs (12 atoms, spin-polarised): from 16 s (175 k-points) to 32 s (25 k-points, cell with vacuum) on 16 vCPUs, summing to 3.8 min.", "r²SCAN+U+rVV10 relaxation in a fixed cell, 5 runs (12 atoms, 25 k-points, spin-polarised, cell with vacuum): from 21 s to 24 s (both of those: 3 steps) on 16 vCPUs, summing to 1.9 min.", "r²SCAN+U+rVV10 single point with band energies, 2 runs (12 atoms, 25 k-points, spin-polarised, cell with vacuum): 59 s (bands at 135 k-points) and 62 s (bands at 64 k-points) on 16 vCPUs.", "HSE06 single point with band energies (12 atoms, 12 k-points, bands at 3 k-points, spin-polarised, cell with vacuum): 22 s on 32 vCPUs (AMD EPYC).", "HSE06 single point with band energies (12 atoms, 36 k-points, bands at 4 k-points, spin-polarised): 33 s on 16 vCPUs (AMD EPYC).", "Together these used 2.4 vCPU-hours."]}}